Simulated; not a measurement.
{"formula": "Ba2AlNbS6", "space_group": "R-3m", "property": "Bader charges", "method": {"name": "r²SCAN, with Bader's analysis of the density", "program": "our DFT code", "known_error": "In our tests on over 100 crystals, our DFT code's and VASP's mean charges of an element differed by 0.01 e in the median, and by about 0.3 e at most, in perchlorates, where our DFT code's match a calculation with all the electrons."}, "notes": ["A Bader charge is not an oxidation state: in a salt it's usually smaller, and in an alloy it also counts how the atoms share the space.", "Our own script averages the atoms' charges, and gives any maximum of the density on a bond between two like atoms of a non-metal or metalloid to those atoms."], "caution": "The crystal's structure or ground state is in some doubt; see the notes after the results.", "values": {"mean_charges_e": {"Ba": 1.56, "Al": 2.39, "Nb": 2.07, "S": -1.26}, "mean_basin_volumes_Å3": {"Ba": 26.4, "Al": 4.4, "Nb": 11.6, "S": 27.0}}, "structure": {"cell": {"a": 6.845, "c": 34.126}, "sites": [["Ba", "6c", 0, 0, 0.1239], ["Ba", "6c", 0, 0, 0.2922], ["Al", "3a", 0, 0, 0], ["Al", "3b", 0, 0, 0.5], ["Nb", "6c", 0, 0, 0.414], ["S", "18h", 0.1638, 0.8362, 0.0405], ["S", "18h", 0.1635, 0.8365, 0.4583]], "relaxed_in": "r²SCAN", "starting_structure": "a calculated one from the Alexandria database"}, "ground_state": {"method": "r²SCAN", "program": "our DFT code", "energy_above_hull_meV_per_atom": 87, "magnetic_order": "none"}, "notes_on_the_results": {"notes": ["The remaining notes are on the crystal's structure and ground state.", "In r²SCAN, a gap as narrow as this crystal's is often half the real one, or less."]}, "run_times": {"this_property": ["Our DFT code, r²SCAN single point with Bader charges (20 atoms, 108 k-points): 27 s on 4 vCPUs (AMD EPYC)."]}}